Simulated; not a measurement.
{"formula": "CsRbMgSn", "space_group": "Amm2", "property": "Mössbauer parameters", "of": {"nucleus": "119Sn"}, "method": {"name": "r²SCAN", "program": "dft", "known_error": "In our tests its isomer shifts missed 27 measured ones by 0.12 mm/s on average, and its splittings were typically a quarter off, and too large for tin(II)."}, "notes": ["The parameters are for atoms at rest. Velocities are for the γ ray of 23.87 keV. The splitting has the sign of eQVzz, for the excited level's tabulated quadrupole moment Q of −132 mb (Stone, IAEA, INDC(NDS)-0833, 2021). A site's number counts its element's sites in the structure's order.", "The isomer shift is against CaSnO₃ or SnO₂, from the density at the nucleus by a straight line that is fitted to the measured shifts of 27 sites. How well it ranks similar crystals hasn't been tested.", "Spin–orbit coupling is left out, which can move the gradients at and beside Sn. In our tests it moved some heavy elements' by next to nothing, and Bi's in Bi₂Se₃ by over half.", "Where the asymmetry is near 1, the signs and Vzz's axis say little."], "caution": "The crystal's structure or ground state is in some doubt; see the notes after the results.", "structure": {"cell": {"a": 6.806, "b": 11.872, "c": 9.083}, "sites": [["Cs", "4d", 0, 0.168, 0], ["Rb", "4e", 0.5, 0.1688, 0.2728], ["Mg", "4c", 0.2495, 0, 0.631], ["Sn", "2a", 0, 0, 0.3883], ["Sn", "2b", 0.5, 0, 0.8739]], "relaxed_in": "r²SCAN", "starting_structure": "a calculated one from the Open Quantum Materials Database"}, "values": {"sites": {"Sn1": {"isomer_shift_mm_per_s": 2.08, "quadrupole_splitting_mm_per_s": 0.29, "Vzz_1e21_V_per_m2": -3.1, "asymmetry": 0.85, "Vzz_axis": "along b"}, "Sn2": {"isomer_shift_mm_per_s": 2.09, "quadrupole_splitting_mm_per_s": 0.46, "Vzz_1e21_V_per_m2": -5.45, "asymmetry": 0.25, "Vzz_axis": "along a"}}, "mean_isomer_shift_mm_per_s": 2.08}, "ground_state": {"method": "r²SCAN", "program": "dft", "energy_above_hull_meV_per_atom": 6, "magnetic_order": "none"}, "notes_on_the_results": {"notes": ["By Löwdin's projections, Sn1's valence shell holds 1.66 s and 3.84 p electrons, of which the p orbital along the axis of Vzz holds 1.30 electrons, and the two across it 1.27 each on average; Sn2's valence shell holds 1.67 s and 3.82 p electrons, of which the p orbital along the axis of Vzz holds 1.25 electrons, and the two across it 1.28 each on average. These counts move charge from anions to cations, so they compare only between sites with like neighbours, and to about 0.03 electron. In our tests an imbalance of under 0.2 electron followed the gradient poorly. In a few test crystals an s electron was worth about +3.6 mm/s of shift, and a p electron −0.4.", "The remaining notes are on the crystal's structure and ground state.", "In r²SCAN, a gap as narrow as this crystal's is often half the real one, or less."]}, "run_times": {"this_property": ["r²SCAN single point with electric field gradients (8 atoms, 96 k-points): 22 s on 4 vCPUs (Intel Xeon).", "r²SCAN single point (8 atoms, 96 k-points): 45 s on 4 vCPUs (Intel Xeon).", "Together these used 4.5 vCPU-minutes."]}}